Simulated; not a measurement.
{"material": "Eu on AlGaSb₂(001)", "family": "semiconductors under one contact", "design": {"semiconductor": "AlGaSb2", "face": "(001)", "contact": "Eu"}, "name": "Eu on AlGaSb₂(001)", "semiconductor": "AlGaSb2", "semiconductor_face": "(001)", "contact": "Eu", "contact_structure": "bcc", "contact_space_group": "Im-3m", "spin": "collinear, started from parallel moments", "terminating_element": null, "segregated_element": null, "method": "Periodic cells of alternating semiconductor and contact, each with two interfaces and its own orientation of the contact, which takes the strain. The learned potential PET-MAD chose each cell's endings and arrangement. Our DFT code then relaxed all but the semiconductor's middle in r²SCAN (PAW, 480 eV). A barrier joins r²SCAN's Fermi level to the bulk's HSE06 band edges through the electrostatic potential in that middle, with spin–orbit coupling in the valence edge. It and the interface energy are means of the cell's two interfaces. The interface energy is against the bulk semiconductor and the strained contact, whose strain energy is r²SCAN's, at the chemical potentials given, which are in the middle of any range that is left free, and against the pure element for any added atoms. What any stress in that crystal adds to their difference is taken out. The comparison with measurements doesn't test that strain energy. The interface energy with no reservoir has each cell at the potentials that favour it least, of those that the two crystals allow with the difference between the two mixed elements held as given. A relaxation has settled once its forces are under 0.12 eV/Å and the next step promises under 0.03 eV, or once they are under 0.35 eV/Å and two steps have gained under 0.03 eV.", "check_against_measurements": {"summary": "The calculated electron barriers were compared with 84 published values, for cleanly laid metals and a few silicides on 16 semiconductors, and their difference between two semiconductors under one contact was 0.42 eV off (root mean square), or 0.38 eV without two partly finished cases. Diamond, SiC, GaN and ZnO were then set aside, as their barriers had been 0.6 to 1.2 eV off in separate checks of changing the contact, and on the other eleven it was 0.30 eV off, against 0.58 eV for predicting none, with barriers that were 0.16 eV too low on average, and nearly 0.4 eV on ZnS, ZnTe and CdTe. The difference between two contacts on one III–V crystal was worse than predicting none, and so was that between two nitrides or other such compounds on Si or Ge. On Ge, counting a later comparison, six of the seven contacts that were calculated under 0.35 eV measure 0.49 to 0.60. The ordered alloys, InAs, GaSb, AlSb, AlP, BP, BAs, BeTe, CdSe, the polar faces of CdS, compound contacts on any of these but Si and Ge, hole barriers, interface energies and the effect of changing the face are unchecked.", "properties": {"electron barrier": {"bar": "missed, with an error in a change of 0.42 eV, against a bar of 0.40 and 1.50 for predicting no change, once two partly finished cases are counted", "least_change_taken_as_resolved": "0.45 eV"}}, "failed": {"a barrier's change between two contacts on one III–V crystal": "an error in a change of 0.22 eV, against a bar of 0.40 and 0.17 for predicting no change", "a barrier's change between two nitrides or other such compounds on Si or Ge": "an error in a change of 0.36 eV, against a bar of 0.40 and 0.26 for predicting no change"}}, "notes": ["every interface is clean and at 0 K; the search lets the outer 3 to 4 Å of each crystal mix, which for a reactive metal can take up most or all of the contact, as that may be only 11 Å thick", "the search is short and can miss the lowest arrangement, and the barriers have no image lowering or band bending", "the k-mesh is shifted to leave out the zone's centre, so states at a band's very edge aren't sampled; a negative barrier means that the Fermi level lies in the band, and its size is rough", "VASP supplied the band edges' small steps from the k-mesh to the true extrema, and the spin–orbit shift", "the learned potential was given Sr in place of Eu", "the two mixed elements' chemical potentials differ as the energies of formation of AlSb and GaSb do, or as nearly as the contact allows", "AlGaSb₂ is an ordered crystal, which stands for the alloy with equal parts", "a parent compound's calculated gap is 0.2 to 0.4 eV too narrow, so this crystal's is probably narrower than the real alloy's"], "caution": "Some of these results are doubtful; see the notes after them.", "electron_barrier_eV": -0.01, "hole_barrier_eV": 0.86, "hse06_band_gap_eV": 0.85, "interface_energy_J_per_m2": -2.85, "interface_energy_with_no_reservoir_J_per_m2": null, "values_are": "means over the cells", "cells_without_a_result": 0, "barrier_standard_error_eV": 0.28, "barrier_standard_error_is": "from the difference between a cell's two interfaces", "chemical_potentials_against_the_elements_eV": {"Al": -0.3, "Ga": -0.23, "Sb": -0.23, "Eu": 0.0}, "cells": [{"contact_face": "(100)", "contact_strains_percent": [-2.0, -2.0], "area_angstrom2": 38.0, "formula": "Al8Eu12Ga8Sb19", "electron_barrier_eV": -0.01, "hole_barrier_eV": 0.86, "interface_energy_J_per_m2": -2.85, "rough_electron_barriers_at_the_semiconductors_upper_and_lower_faces_from_the_field_in_its_middle_eV": [0.27, -0.29], "k_mesh": [4, 4, 1], "largest_force_eV_per_angstrom": 0.069, "relaxation_settled": true, "thickest_mixed_layer_angstrom": 6.7, "contact_atoms": 12, "contact_atoms_over_3.6_angstrom_from_the_semiconductors": 0, "structure_from_the_learned_potential": {"lattice_angstrom": [[4.358, 4.358, 0.0], [-4.358, 4.358, 0.0], [-4.245, 0.047, 40.183]], "species": ["Sb", "Eu", "Eu", "Sb", "Sb", "Eu", "Eu", "Al", "Al", "Sb", "Sb", "Ga", "Ga", "Sb", "Sb", "Al", "Al", "Sb", "Sb", "Ga", "Ga", "Sb", "Sb", "Al", "Al", "Sb", "Sb", "Ga", "Ga", "Sb", "Sb", "Al", "Al", "Sb", "Sb", "Eu", "Eu", "Ga", "Sb", "Ga", "Eu", "Eu", "Sb", "Eu", "Eu", "Eu", "Eu"], "cartesian_positions_angstrom": [[-2.176, 4.316, -17.94], [-4.316, 4.389, -15.326], [-0.049, 4.354, -15.316], [2.179, 2.324, -13.525], [2.17, 6.41, -13.515], [-4.024, 4.364, -11.934], [-0.348, 4.363, -11.925], [2.18, 2.934, -10.754], [2.178, 5.786, -10.751], [-0.0, 2.184, -9.287], [-0.001, 6.542, -9.285], [0.024, 0.009, -7.666], [-0.024, 4.365, -7.666], [2.179, 4.358, -6.152], [-2.179, 4.358, -6.152], [2.179, 2.179, -4.608], [2.179, 6.537, -4.608], [0.0, 6.537, -3.064], [0.0, 2.179, -3.064], [0.0, 0.0, -1.532], [0.0, 4.358, -1.532], [2.179, 4.358, 0.0], [-2.179, 4.358, 0.0], [2.179, 2.179, 1.544], [2.179, 6.537, 1.544], [0.0, 6.537, 3.088], [0.0, 2.179, 3.088], [0.0, 0.0, 4.62], [0.0, 4.358, 4.62], [2.179, 4.358, 6.152], [-2.179, 4.358, 6.152], [2.074, 2.179, 7.681], [2.275, 6.537, 7.68], [-0.001, 2.178, 9.346], [-0.011, 6.538, 9.235], [-2.209, 4.333, 10.591], [2.151, 4.38, 10.599], [-0.195, 6.526, 12.008], [-2.13, 2.188, 13.189], [2.133, 2.168, 13.318], [-0.016, 8.665, 14.483], [0.018, 4.404, 14.482], [0.14, 6.551, 17.398], [-2.09, 4.414, 18.244], [2.278, 4.347, 18.451], [0.087, 2.215, 21.256], [0.121, 6.559, 21.032]]}, "structure_relaxed_in_r2scan": {"lattice_angstrom": [[4.358, 4.358, 0.0], [-4.358, 4.358, 0.0], [-4.262, 0.041, 39.534]], "species": ["Sb", "Eu", "Eu", "Sb", "Sb", "Eu", "Eu", "Al", "Al", "Sb", "Sb", "Ga", "Ga", "Sb", "Sb", "Al", "Al", "Sb", "Sb", "Ga", "Ga", "Sb", "Sb", "Al", "Al", "Sb", "Sb", "Ga", "Ga", "Sb", "Sb", "Al", "Al", "Sb", "Sb", "Eu", "Eu", "Ga", "Sb", "Ga", "Eu", "Eu", "Sb", "Eu", "Eu", "Eu", "Eu"], "cartesian_positions_angstrom": [[-2.188, 4.36, -17.714], [-4.311, 4.326, -15.128], [-0.059, 4.409, -15.13], [2.178, 2.335, -13.413], [2.174, 6.4, -13.411], [-3.967, 4.374, -11.825], [-0.396, 4.361, -11.824], [2.177, 2.949, -10.73], [2.176, 5.782, -10.729], [-0.002, 2.186, -9.279], [-0.003, 6.545, -9.284], [0.033, 0.006, -7.679], [-0.033, 4.366, -7.679], [2.179, 4.358, -6.152], [-2.179, 4.358, -6.152], [2.179, 2.179, -4.608], [2.179, 6.537, -4.608], [0.0, 6.537, -3.064], [0.0, 2.179, -3.064], [0.0, 0.0, -1.532], [0.0, 4.358, -1.532], [2.179, 4.358, 0.0], [-2.179, 4.358, 0.0], [2.179, 2.179, 1.544], [2.179, 6.537, 1.544], [0.0, 6.537, 3.088], [0.0, 2.179, 3.088], [0.0, 0.0, 4.62], [0.0, 4.358, 4.62], [2.179, 4.358, 6.152], [-2.179, 4.358, 6.152], [2.104, 2.178, 7.702], [2.272, 6.536, 7.697], [0.014, 2.171, 9.359], [0.0, 6.528, 9.242], [-2.19, 4.314, 10.651], [2.169, 4.38, 10.658], [-0.231, 6.519, 12.001], [-2.19, 2.173, 13.204], [2.083, 2.152, 13.323], [-0.035, 8.663, 14.447], [-0.004, 4.374, 14.44], [0.099, 6.585, 17.311], [-2.131, 4.453, 18.126], [2.236, 4.378, 18.403], [0.065, 2.24, 20.932], [0.064, 6.562, 20.698]]}}], "notes_on_the_results": {"why_null": "Values of interface_energy_with_no_reservoir_J_per_m2 that aren't known to be sound are left out.", "notes": ["in cell 1 the two interfaces together are rich in the semiconductor's anions, as the search could choose among a face's endings and add atoms; a real contact with fewer to draw on could have another barrier", "in cell 1 none of the contact's atoms is clear of the semiconductor's, so the Fermi level is the reacted layer's, which needn't be a metal", "a thin film of so reactive a metal may not keep the strain whose energy is taken out of the interface energy, and that strain energy is worth under 0.01 J/m², or under 1% of the interface energy", "at electron barriers under 0.15 eV the Fermi level is inside r²SCAN's own conduction band, whose electrons may hold the barrier up", "in its cell the two crystals have mixed, so the interface isn't abrupt: the barrier there is that of the mixed layer found, and not of the contact's own crystal and face, and the interface energy includes the heat of that reaction, as far as this thin cell and short search let it go", "the search could add or remove atoms at the chemical potentials given, as if from a reservoir, and the interface energy includes what that gained", "the learned potential has this contact's own cell up to 8% from r²SCAN's, so its choice of cells is less sure", "along (001) this ordered alloy is a stack of pure planes, and the search tried only three of each face's four endings, so which parent compound's layer meets the contact, and a surplus of up to a plane, may come from that limit or from only a slight preference", "the learned potential has no spin; in r²SCAN the moments were started parallel, and some may have turned over; no other start was tried, though another order may lie lower, and the real crystal may be antiferromagnetic or nonmagnetic"]}, "run_times": ["structure search with the learned potential PET-MAD, 2 runs (47 to 117 atoms): 280 to 731 s each on 16 vCPUs (AMD EPYC).", "r²SCAN relaxation in our DFT code (47 atoms): 81 s on 16 vCPUs (AMD EPYC).", "r²SCAN single point in our DFT code (47 atoms): 446 s on 16 vCPUs (AMD EPYC).", "r²SCAN relaxation of the bulk contact, strained and unstrained, in our DFT code (1 atoms): 20 s on 4 vCPUs (AMD EPYC)."]}